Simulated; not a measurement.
{"formula": "VCrAl", "space_group": "C2/m", "property": "orbital make-up of the electronic states", "method": {"name": "r²SCAN, with Löwdin's projections of the states", "program": "our DFT code", "known_error": "In our tests on 61 crystals, our DFT code and VASP agreed within 0.05 eV on a centre and 1 point on a share nine times in ten, but another choice of orbitals often changes a share by 10 to 60% of itself, and typically moves a centre by 0.1 eV, or by 0.3 for an early metal's d and 0.7 for a metal's p."}, "notes": ["Our DFT code projects the states on free atoms' orbitals, made orthogonal by Löwdin's method, and our own script averages over energy, so counts and shares are approximate.", "A shell's centre is the mean energy of the middle 80% of its filled states, over all its element's atoms, and its marks are the means around their 10% and 90% points. Its count includes its share of the bonds, so a formally empty shell has one too.", "Energies are from the valence-band top, and states are counted down to −17 eV. A shell may have gaps between its marks, so its centre is a mean and needn't be a level. Weight in a distant band can pull a mark far out, and the centre too.", "The shares of the highest filled and the lowest empty state are means over any states that are degenerate with them. Those within 0.3 eV can differ, since a flatter band nearby can outweigh that state.", "The rest of the states lies in shells that aren't named, such as most elements' outer s, or in no orbital, as between the atoms. Most metals' empty p shells aren't projected on, so their neighbours' counts and shares take in part of that weight.", "The remaining notes are on the crystal's structure and ground state.", "r²SCAN puts the magnetic metals Cr, Fe and Co too low in energy beside many of their compounds, so one that has been made can seem unstable, most of all where that element is among its competing phases.", "r²SCAN can choose the wrong magnetic order, or give one to a crystal that really has none."], "caution": "The crystal's structure or ground state is in some doubt; see the notes after the results.", "values": {"filled_shells": {"V 3d": {"electrons_per_atom": 3.9, "centre_eV": -1.49, "lower_mark_eV": -3.2, "upper_mark_eV": -0.4}, "Cr 3d": {"electrons_per_atom": 5.1, "centre_eV": -1.95, "lower_mark_eV": -3.6, "upper_mark_eV": -0.9}, "Al 3p": {"electrons_per_atom": 2.4, "centre_eV": -3.36, "lower_mark_eV": -6.9, "upper_mark_eV": -1.0}}, "shares_within_0.3_eV_of_the_valence_band_top_percent": {"V 3d": 66, "Cr 3d": 17, "Al 3p": 8, "the rest": 8}, "shares_within_0.3_eV_of_the_conduction_band_bottom_percent": {"Cr 3d": 57, "V 3d": 21, "Al 3p": 15, "the rest": 8}, "shares_of_the_highest_filled_state_percent": {"V 3d": 58, "Cr 3d": 20, "Al 3p": 12, "the rest": 11}, "shares_of_the_lowest_empty_state_percent": {"Cr 3d": 59, "Al 3p": 19, "V 3d": 14, "the rest": 8}}, "structure": {"cell": {"a": 9.739, "b": 3.14, "c": 5.823, "beta": 107.98}, "sites": [["V", "4i", 0.1625, 0, 0.0731], ["Cr", "4i", 0.4927, 0, 0.7555], ["Al", "4i", 0.1628, 0, 0.592]], "relaxed_in": "r²SCAN", "starting_structure": "a calculated one from the Alexandria database"}, "ground_state": {"method": "r²SCAN", "program": "our DFT code", "energy_above_hull_meV_per_atom": 48, "magnetic_order": "antiferromagnetic"}, "notes_on_the_results": {"notes": ["The remaining notes are on the crystal's structure and ground state.", "Another structure of this formula, one from OQMD in space group I4mm, lies 24 meV per atom below the crystal.", "Calculated moments can open a gap as narrow as this crystal's in one that is really a metal, as r²SCAN's do in TaSe₂, though a real gap may also be wider."]}, "run_times": {"this_property": ["Our DFT code, r²SCAN single point with density of states (12 atoms, 10×10×10 k-mesh, 19×19×19 k-mesh for the density of states, spin-polarised): 3.9 min on 16 vCPUs (Intel Xeon)."]}}